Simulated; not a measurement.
{"formula": "TiMnB3", "space_group": "Cmcm", "property": "electric field gradients and quadrupole couplings", "method": {"name": "r²SCAN", "program": "dft", "known_error": "In our tests on 74 crystals, none a known magnet or with a U, 83 quadrupole couplings lay typically 10% from the measured ones, but small ones can be far off, and in four salts with nearly degenerate d orbitals Fe's Mössbauer splittings were mostly 1.6 to 3 times too large."}, "notes": ["The gradients are for atoms at rest. Vzz is the tensor's principal value of largest size. A coupling is the size of eQVzz/h, for the isotope's tabulated quadrupole moment Q (Stone, IAEA, INDC(NDS)-0833, 2021). A site's number counts its element's sites in the structure's order.", "The gradients are those of the magnetic state, whose order, uneven filling of the orbitals or slight distortion can give a site a gradient or an asymmetry that the structure's symmetry forbids. Where it makes a site's atoms differ, the largest is given. An NQR line leaves out the hyperfine field of that order, which would split it.", "The remaining notes are on the crystal's structure and ground state.", "r²SCAN can give a metal moments that are too large, or that the real one lacks, and can choose the wrong order."], "caution": "Some of these results are doubtful; see the notes after them.", "structure": {"cell": {"a": 3.144, "b": 18.06, "c": 2.998}, "sites": [["Ti", "4c", 0, 0.073, 0.25], ["Mn", "4c", 0, 0.7944, 0.25], ["B", "4c", 0, 0.3782, 0.25], ["B", "4c", 0, 0.4755, 0.25], ["B", "4c", 0, 0.6739, 0.25]], "relaxed_in": "r²SCAN", "starting_structure": "a calculated one, made by putting other elements into a structure from the Materials Project or the Crystallography Open Database and relaxing it with the learned potential PET-OMat"}, "values": {"sites": {"Ti": {"Vzz_1e21_V_per_m2": -1.32, "asymmetry": 0.84, "isotope": "49Ti", "quadrupole_coupling_size_MHz": 7.89, "highest_NQR_line_MHz": 1.56}, "Mn": {"Vzz_1e21_V_per_m2": -2.65, "asymmetry": 0.86, "isotope": "55Mn", "quadrupole_coupling_size_MHz": 21.1, "highest_NQR_line_MHz": 5.71}, "B1": {"Vzz_1e21_V_per_m2": -0.13, "asymmetry": 0.54, "Vzz_axis": "along c", "isotope": "11B", "quadrupole_coupling_size_MHz": 0.127, "highest_NQR_line_MHz": 0.067}, "B2": {"Vzz_1e21_V_per_m2": 0.19, "asymmetry": 0.39, "Vzz_axis": "along a", "isotope": "11B", "quadrupole_coupling_size_MHz": 0.183, "highest_NQR_line_MHz": 0.094}, "B3": {"Vzz_1e21_V_per_m2": 0.31, "asymmetry": 0.27, "Vzz_axis": "along a", "isotope": "11B", "quadrupole_coupling_size_MHz": 0.306, "highest_NQR_line_MHz": 0.155}}}, "ground_state": {"method": "r²SCAN", "program": "dft", "energy_above_hull_meV_per_atom": 26, "magnetic_order": "antiferromagnetic"}, "notes_on_the_results": {"notes": ["By Löwdin's projections, B1's p orbital along the axis of Vzz holds 0.88 electrons, and the two across it 0.92 each on average; B2's p orbital along the axis of Vzz holds 0.94 electrons, and the two across it 0.87 each on average; B3's p orbital along the axis of Vzz holds 0.93 electrons, and the two across it 0.92 each on average. These counts move charge from anions to cations, so they compare only between sites with like neighbours, and to about 0.03 electron. In our tests an imbalance of under 0.2 electron followed the gradient poorly.", "At Ti and Mn, a coarser mesh of k-points may change the gradient by up to a quarter, or by 0.04 × 10²¹ V/m² where it is small.", "Where the asymmetry is near 1, Vzz's sign and axis say little."]}, "run_times": {"this_property": ["r²SCAN single point with electric field gradients, 2 runs (20 atoms, spin-polarised): 49 s (528 k-points) and 67 s (1,080 k-points) on 16 vCPUs.", "r²SCAN single point (20 atoms, 528 k-points, spin-polarised): 43 s on 16 vCPUs (AMD EPYC).", "Together these used 42 vCPU-minutes."]}}